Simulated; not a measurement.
{"formula": "Ti6InSb", "space_group": "Pm-3", "property": "a calculation that gave no result", "of": {"calculation": "magnetocrystalline anisotropy", "settings": {"functional": "r2SCAN", "self-consistent": false}}, "method": {"name": "magnetocrystalline anisotropy, for the crystal as relaxed in r²SCAN", "program": "dft"}, "notes": ["The remaining notes are on the crystal's structure and ground state.", "r²SCAN can give a metal moments that are too large, or that the real one lacks, and can choose the wrong order."], "structure": {"cell": {"a": 5.265}, "sites": [["Ti", "6f", 0.2491, 0, 0.5], ["In", "1a", 0, 0, 0], ["Sb", "1b", 0.5, 0.5, 0.5]], "relaxed_in": "r²SCAN", "starting_structure": "a calculated one from the Open Quantum Materials Database"}, "ground_state": {"method": "r²SCAN", "program": "dft", "energy_above_hull_meV_per_atom": 1, "magnetic_order": "ferromagnetic"}, "notes_on_the_results": {"notes": ["No orbital moments are given, since the spins' response to spin–orbit coupling could not be solved. By its cubic symmetry the crystal has no anisotropy of second order."]}, "run_times": {"this_calculation": ["r²SCAN single point with force-theorem magnetic anisotropy, stopped by an error (8 atoms, 250 k-points, spin-polarised): 42 s on 16 vCPUs (AMD EPYC)."]}}